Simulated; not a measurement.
{"material": "amorphous SiO₂/largely crystalline HfO₂ with an oxide layer of 75% B and 25% Pm", "family": "dipole layers between amorphous silica and largely crystalline hafnia", "design": {"dopant": "B", "codopant": "Pm", "share": 25}, "added_cations_1e14_per_cm2": {"B": 5.44, "Pm": 1.81}, "method": "Learned potentials made this structure. NEP89 quenched the two films, and PET-MAD relaxed them, and then, with every mass set to 25 u, melted the middle of the stack at 5000 K, held it at 3200 K for 4.5 ps, cooled it to 1400 K in 9 ps and then to 100 K, and relaxed it. r²SCAN in our DFT code at 500 eV (PAW, Γ point, dipole correction) then relaxed it for up to 12 steps, towards 0.12 eV/Å. Atoms tagged 0 stayed where the potentials put them, and those tagged 2 moved as one body. The undoped stacks' and crystalline oxides' values were calculated beforehand in our DFT code, with the same PAW files. A threshold shift is the vacuum step of a blank, which is the same stack with a layer of HfO₂, less this stack's. The learned potential is poor for open 4f shells, so it melted La in place of Pm, and only the DFT relaxation tells the two apart. There Pm is trivalent, with its 4f electrons held in the core, so their levels are left out of the gap.", "check_against_measurements": "This method missed its check: for six elements, differences between mean shifts were 0.32 V off, where 0.25 was allowed and predicting no change gives 0.44. That supports a large change's direction, and not its size. The other quantities are unchecked. No measured shift was compared for B. No measured shift was compared for Pm.", "limits": "There is no silicon channel, gate metal or fixed charge, and the layer was put at the interface by hand. The potentials have no explicit long-range electrostatics. PET-MAD's energies favour large dipoles more than r²SCAN's do, so it probably exaggerates differences between layers. The slab's free faces can set its gap. The melt's height is fixed by an assumed volume for each oxide, which the added thickness mostly repeats.", "note": "This is one small glass. Its step scatters from glass to glass by 0.6 to 1.2 V, depending on the layer, so only the mean of many is a prediction. A state's shares are as our DFT code divides it among the atoms, and another division would give other shares.", "caution": "Some of these results are doubtful; see the notes after them.", "zero_of_the_shifts": "The blank only adds HfO₂ to HfO₂, which should shift nothing, yet its vacuum step lies 0.26 ± 0.05 V from that of the stack with no layer, for an unknown cause. So the zero of these shifts is unsure by about that much, and those from the blank were mostly more negative than the measured ones.", "threshold_shift_of_all_cells_V": {"mean": -0.311, "standard_error": 0.077, "cells": 128, "mean_from_the_stack_with_no_layer": -0.047}, "r2SCAN": {"vacuum_step_hafnia_less_silica_eV": 1.559, "slab_gap_eV": 2.092, "highest_filled_state_shares": {"Si": 0.0, "O": 0.94, "Hf": 0.06, "B": 0.0, "Pm": 0.0}, "lowest_empty_state_shares": {"Si": 0.34, "O": 0.62, "Hf": 0.0, "B": 0.01, "Pm": 0.03}, "threshold_shift_V": -2.72, "largest_force_left_eV_per_angstrom": 0.085, "dopants": {"B": {"effective_coordination_number": 2.92, "oxygen_bond_angstrom": 1.37, "share_of_its_oxygens_on_Si": 0.38, "share_of_its_oxygens_on_Hf": 0.5}, "Pm": {"effective_coordination_number": 4.0, "oxygen_bond_angstrom": 2.275, "share_of_its_oxygens_on_Si": 0.6, "share_of_its_oxygens_on_Hf": 0.2}}, "Si_O_Si_bridges": 37, "oxygens_on_one_Si": 21, "O_O_bonds": 0}, "structure_from_the_learned_potentials": {"cell_angstrom": [10.5, 10.5, 29.0], "elements": "Si Si O O Si O Si O Si Si O O O O O O Si O O Si O O Si O O O O O Si O O O O Si O O Si Si O O Si O Si Si O O Si Si O O O O O O Si O O O O O O O Si O O Si O Si Si O O Si O O O O O O Hf O Hf O O O Hf O O O O O O O Hf O O Hf O O O Hf O Hf Hf Hf Hf O Hf O Hf Hf O Hf O O O O O Hf O O Hf Hf O O Hf Hf O O O O O O O O O Hf Hf O O O Hf O Hf Hf B Pm O B B O O O O O B O Pm O O B O B O O", "tags": "01010000111000011101111001001111111001100001110001010110001110011110111022211112211121111122122211112122122121122121211221212111121112221121111211111111111111111111", "positions_angstrom": [[4.026, 0.804, 6.079], [9.904, 5.68, 11.125], [7.85, 9.579, 5.233], [9.252, 7.113, 10.673], [6.425, 9.243, 5.991], [7.815, 1.216, 8.447], [9.622, 6.257, 5.908], [5.628, 2.714, 8.726], [4.358, 0.272, 12.071], [10.44, 10.404, 12.939], [8.645, 6.772, 14.632], [0.784, 2.546, 5.388], [5.471, 4.987, 5.439], [0.204, 5.222, 5.208], [9.85, 6.064, 7.527], [3.621, 9.668, 11.154], [7.171, 2.502, 9.155], [1.686, 10.084, 9.472], [6.724, 6.075, 7.5], [7.05, 5.208, 8.768], [10.03, 4.801, 9.732], [4.007, 3.808, 10.336], [8.965, 7.719, 16.003], [9.876, 7.841, 5.561], [8.093, 5.905, 5.399], [9.631, 2.277, 15.981], [2.8, 4.302, 5.327], [1.184, 4.244, 7.401], [8.927, 5.298, 14.041], [7.385, 2.552, 10.722], [1.637, 6.167, 9.137], [2.741, 2.189, 8.839], [6.742, 0.612, 15.822], [4.055, 3.208, 8.79], [6.564, 5.597, 10.176], [3.598, 0.368, 7.612], [8.024, 10.09, 8.356], [1.981, 6.576, 10.7], [5.244, 7.988, 13.075], [4.524, 2.376, 5.923], [1.084, 0.961, 5.691], [5.212, 10.276, 5.607], [9.383, 9.387, 5.803], [8.596, 8.525, 11.121], [4.963, 6.674, 20.642], [3.498, 0.575, 13.342], [1.238, 4.073, 5.789], [2.177, 0.593, 8.401], [4.113, 4.438, 7.58], [5.128, 9.705, 17.494], [6.049, 7.687, 5.592], [3.498, 6.424, 11.128], [2.629, 0.649, 5.211], [8.275, 9.474, 9.84], [3.979, 9.87, 16.314], [6.734, 9.429, 7.593], [9.28, 9.691, 7.408], [1.032, 0.646, 7.279], [7.813, 3.858, 8.426], [1.192, 0.063, 11.914], [1.496, 8.089, 10.99], [10.432, 10.447, 5.11], [4.257, 4.004, 6.023], [3.71, 3.628, 15.869], [9.017, 5.166, 12.394], [2.013, 9.584, 10.965], [9.47, 9.247, 12.249], [0.467, 5.274, 8.421], [0.334, 3.342, 15.622], [7.147, 8.172, 11.823], [4.566, 1.655, 11.21], [6.55, 6.152, 5.906], [5.464, 9.732, 23.078], [7.93, 8.313, 21.736], [2.915, 9.856, 23.191], [9.642, 2.626, 19.182], [8.762, 9.318, 15.72], [0.152, 1.019, 21.106], [0.219, 0.789, 18.993], [10.438, 9.884, 23.234], [9.766, 1.31, 22.882], [6.833, 3.911, 18.732], [0.228, 8.177, 21.234], [6.37, 5.236, 16.171], [9.533, 4.647, 22.749], [0.935, 5.75, 11.65], [8.947, 0.647, 17.785], [7.168, 9.606, 19.525], [1.066, 6.302, 19.19], [0.212, 4.628, 21.035], [3.026, 6.514, 23.119], [7.954, 4.461, 21.565], [2.813, 2.501, 17.576], [0.53, 2.972, 23.028], [8.399, 6.339, 23.209], [6.686, 9.918, 21.508], [3.914, 1.324, 18.793], [3.669, 0.964, 16.011], [5.398, 3.91, 21.178], [7.36, 5.855, 18.192], [5.494, 1.257, 21.273], [0.247, 4.43, 18.903], [4.169, 8.196, 22.63], [1.859, 2.968, 21.502], [3.423, 2.279, 14.392], [2.682, 8.223, 21.216], [1.571, 9.919, 21.585], [2.621, 6.418, 16.72], [4.221, 1.01, 22.882], [7.204, 9.994, 17.678], [7.773, 7.599, 17.125], [9.591, 7.988, 22.786], [0.339, 6.399, 23.09], [4.826, 9.302, 20.772], [2.76, 4.761, 21.275], [4.088, 3.926, 18.324], [5.747, 1.7, 23.89], [4.232, 5.407, 16.691], [1.799, 10.047, 19.561], [8.617, 2.919, 23.59], [6.895, 6.288, 21.692], [8.198, 2.65, 17.823], [8.005, 0.829, 22.16], [5.617, 2.104, 14.293], [4.289, 4.897, 22.784], [1.458, 7.683, 17.72], [2.711, 9.291, 17.103], [3.546, 7.689, 18.941], [6.663, 1.468, 18.455], [3.446, 2.974, 22.953], [0.166, 9.457, 17.763], [9.049, 4.719, 17.758], [4.538, 6.493, 14.693], [5.518, 6.726, 23.066], [2.699, 1.105, 21.361], [1.653, 6.423, 21.521], [5.357, 2.74, 19.519], [1.184, 1.234, 17.304], [5.978, 4.252, 23.57], [1.65, 2.871, 19.367], [10.285, 0.127, 16.151], [7.696, 6.554, 19.886], [3.772, 9.728, 19.186], [6.807, 2.766, 22.651], [6.889, 4.244, 15.477], [5.177, 5.653, 12.192], [1.475, 2.608, 14.721], [4.591, 6.89, 19.352], [6.125, 8.818, 12.431], [1.07, 3.885, 16.997], [10.419, 7.231, 16.483], [3.915, 3.468, 12.654], [6.907, 2.962, 16.025], [5.298, 6.337, 18.266], [4.101, 2.94, 11.416], [7.519, 4.382, 14.222], [7.514, 1.893, 12.802], [0.52, 10.05, 14.388], [4.429, 8.939, 15.062], [4.685, 7.791, 14.396], [10.15, 4.547, 14.738], [6.336, 1.791, 15.423], [9.548, 1.234, 12.989], [5.91, 10.187, 12.309]]}, "structure_after_r2SCAN": {"cell_angstrom": [10.5, 10.5, 29.0], "elements": "Si Si O O Si O Si O Si Si O O O O O O Si O O Si O O Si O O O O O Si O O O O Si O O Si Si O O Si O Si Si O O Si Si O O O O O O Si O O O O O O O Si O O Si O Si Si O O Si O O O O O O Hf O Hf O O O Hf O O O O O O O Hf O O Hf O O O Hf O Hf Hf Hf Hf O Hf O Hf Hf O Hf O O O O O Hf O O Hf Hf O O Hf Hf O O O O O O O O O Hf Hf O O O Hf O Hf Hf B Pm O B B O O O O O B O Pm O O B O B O O", "tags": "01010000111000011101111001001111111001100001110001010110001110011110111022211112211121111122122211112122122121122121211221212111121112221121111211111111111111111111", "positions_angstrom": [[4.026, 0.804, 6.079], [9.935, 5.609, 11.084], [7.85, 9.579, 5.233], [9.259, 7.018, 10.58], [6.425, 9.243, 5.991], [7.815, 1.216, 8.447], [9.622, 6.257, 5.908], [5.628, 2.714, 8.726], [4.433, 0.224, 11.968], [10.488, 10.335, 12.867], [8.661, 6.555, 14.561], [0.784, 2.546, 5.388], [5.471, 4.987, 5.439], [0.204, 5.222, 5.208], [9.85, 6.064, 7.527], [3.666, 9.702, 10.98], [7.171, 2.504, 9.169], [1.662, 10.048, 9.418], [6.724, 6.075, 7.5], [7.001, 5.221, 8.798], [10.087, 4.713, 9.705], [4.014, 3.792, 10.347], [9.021, 7.508, 15.914], [9.876, 7.841, 5.561], [8.093, 5.905, 5.399], [9.666, 2.062, 15.884], [2.8, 4.302, 5.327], [1.184, 4.244, 7.401], [8.954, 5.1, 13.961], [7.375, 2.55, 10.729], [1.608, 6.214, 9.101], [2.742, 2.188, 8.832], [6.78, 0.402, 15.761], [4.06, 3.208, 8.802], [6.488, 5.589, 10.199], [3.598, 0.368, 7.612], [8.024, 10.09, 8.356], [1.99, 6.591, 10.669], [5.272, 7.934, 12.93], [4.524, 2.376, 5.923], [1.084, 0.961, 5.691], [5.212, 10.276, 5.607], [9.383, 9.387, 5.803], [8.671, 8.455, 11.066], [4.99, 6.472, 20.547], [3.557, 0.438, 13.242], [1.238, 4.073, 5.789], [2.177, 0.593, 8.401], [4.113, 4.438, 7.58], [5.127, 9.516, 17.416], [6.049, 7.687, 5.592], [3.511, 6.409, 11.024], [2.629, 0.649, 5.211], [8.3, 9.431, 9.808], [3.99, 9.683, 16.234], [6.734, 9.429, 7.593], [9.28, 9.691, 7.408], [1.032, 0.646, 7.279], [7.79, 3.881, 8.458], [1.234, 0.111, 11.841], [1.545, 8.102, 11.002], [10.432, 10.447, 5.11], [4.257, 4.004, 6.023], [3.764, 3.436, 15.794], [9.058, 5.03, 12.316], [2.046, 9.598, 10.919], [9.636, 9.117, 12.14], [0.467, 5.274, 8.421], [0.362, 3.132, 15.536], [7.25, 8.127, 11.806], [4.641, 1.644, 11.174], [6.55, 6.152, 5.906], [5.454, 9.453, 23.01], [7.92, 8.034, 21.667], [2.904, 9.576, 23.123], [9.656, 2.395, 19.093], [8.857, 9.085, 15.554], [0.145, 0.754, 21.023], [0.24, 0.55, 18.914], [10.427, 9.604, 23.166], [9.756, 1.03, 22.813], [6.816, 3.705, 18.594], [0.213, 7.893, 21.163], [6.367, 5.042, 16.013], [9.523, 4.367, 22.68], [0.957, 5.745, 11.608], [8.967, 0.425, 17.691], [7.133, 9.349, 19.443], [1.106, 6.053, 19.087], [0.208, 4.368, 20.948], [3.016, 6.234, 23.05], [7.944, 4.182, 21.496], [2.81, 2.302, 17.515], [0.52, 2.693, 22.959], [8.389, 6.059, 23.141], [6.676, 9.638, 21.44], [3.926, 1.142, 18.719], [3.698, 0.78, 15.925], [5.397, 3.682, 21.087], [7.392, 5.655, 18.116], [5.484, 0.977, 21.204], [0.251, 4.204, 18.834], [4.159, 7.916, 22.561], [1.849, 2.689, 21.434], [3.469, 2.111, 14.344], [2.672, 7.943, 21.147], [1.56, 9.639, 21.516], [2.679, 6.231, 16.611], [4.211, 0.73, 22.814], [7.21, 9.8, 17.626], [7.834, 7.393, 17.038], [9.581, 7.709, 22.718], [0.329, 6.119, 23.022], [4.803, 9.06, 20.704], [2.749, 4.481, 21.206], [4.078, 3.749, 18.253], [5.737, 1.42, 23.821], [4.264, 5.197, 16.655], [1.812, 9.779, 19.476], [8.606, 2.639, 23.522], [6.885, 6.008, 21.623], [8.22, 2.437, 17.746], [7.995, 0.549, 22.092], [5.69, 1.884, 14.195], [4.278, 4.617, 22.715], [1.501, 7.472, 17.65], [2.704, 9.099, 16.975], [3.572, 7.511, 18.849], [6.69, 1.25, 18.402], [3.435, 2.694, 22.884], [0.171, 9.23, 17.69], [9.063, 4.493, 17.667], [4.563, 6.356, 14.46], [5.508, 6.446, 22.997], [2.689, 0.825, 21.292], [1.642, 6.143, 21.452], [5.368, 2.541, 19.438], [1.211, 1.02, 17.228], [5.967, 3.972, 23.501], [1.654, 2.628, 19.287], [10.321, -0.089, 16.076], [7.751, 6.264, 19.82], [3.796, 9.554, 19.129], [6.796, 2.487, 22.582], [6.896, 4.031, 15.359], [5.089, 5.619, 12.167], [1.521, 2.437, 14.619], [4.613, 6.71, 19.268], [6.188, 8.766, 12.336], [1.093, 3.672, 16.91], [10.474, 7.01, 16.391], [4.044, 3.44, 12.661], [6.948, 2.762, 15.927], [5.332, 6.15, 18.183], [4.184, 2.918, 11.417], [7.547, 4.155, 14.097], [7.532, 1.892, 12.778], [0.608, 9.966, 14.287], [4.466, 8.781, 14.97], [4.712, 7.673, 14.252], [10.166, 4.329, 14.646], [6.394, 1.576, 15.341], [9.483, 1.078, 12.915], [5.981, 10.133, 12.184]]}, "notes_on_the_results": {"known_limit": "Where our DFT code holds a lanthanide's 4f shell in the core, it uses pslibrary's PAW files with an added f projector. That projector was set by agreement with VASP, so a repeat in VASP isn't wholly independent. "}, "run_times": ["melt and quench of 2 cells with the learned potential PET-MAD, 64 runs (164 atoms): 3,337 to 7,454 s each on 4 vCPUs (AMD EPYC).", "r²SCAN relaxation in our DFT code, 128 runs (164 atoms): 127 to 736 s each on 16 vCPUs (AMD EPYC, Intel Xeon).", "HSE06 single point in our DFT code, 4 runs (164 atoms): 388 to 731 s each on 16 vCPUs (AMD EPYC, Intel Xeon)."]}